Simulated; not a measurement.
{"formula": "Rb2YF5", "space_group": "Pnma", "property": "band gap", "method": {"name": "HSE06, without phonons or spin–orbit coupling, but for the values that name the coupling", "program": "dft"}, "notes": ["Coordinates of k are in the reciprocal axes of the conventional cell."], "values": {"band_gap_eV": 8.9, "gap_type": "indirect", "valence_top_at": "zone-boundary point k = (0, 0.5, 0.5)", "conduction_bottom_at": "Γ", "least_direct_gap_eV": 8.96, "least_direct_gap_at": "Γ", "band_gap_with_spin_orbit_eV": 8.9}, "structure": {"cell": {"a": 11.257, "b": 7.383, "c": 6.839}, "sites": [["Rb", "8d", 0.1702, 0.0031, 0.04], ["Y", "4c", 0.0025, 0.25, 0.56], ["F", "4c", 0.0152, 0.25, 0.8785], ["F", "4c", 0.1631, 0.25, 0.3808], ["F", "4c", 0.3156, 0.25, 0.8501], ["F", "8d", 0.0694, 0.5353, 0.6452]], "relaxed_in": "r²SCAN", "starting_structure": "a guess, made by putting other elements into another crystal's structure, and relaxing or resizing it with learned potentials"}, "ground_state": {"method": "r²SCAN", "program": "dft", "energy_above_hull_meV_per_atom": 0, "band_gap_eV": 7.6, "magnetic_order": "none"}, "notes_on_the_results": {"notes": ["Spin–orbit coupling doesn't change the gap in r²SCAN on this structure, and so is taken not to change HSE06's."], "on_the_method": {"known_error": "In our tests on 19 halides to which it gave over 6 eV, HSE06 was 2 eV narrower than the measured gap on average."}}, "run_times": {"this_property": ["HSE06 single point with band energies (32 atoms, 12 k-points, bands at 6 k-points): 28 s on 16 vCPUs (Intel Xeon).", "r²SCAN+SOC single point with band energies (32 atoms, 18 k-points, with a search for the band edges over many further k-points): 36 s on 16 vCPUs (Intel Xeon).", "Together these used 17 vCPU-minutes.", "Of these, the runs added for a study of the band edges with spin–orbit coupling (methods run: r²SCAN+SOC) used 9.6 vCPU-minutes.", "A calculation may also rest on runs that weren't added for it."]}}